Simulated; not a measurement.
{"formula": "In12SnBi7", "space_group": "R-3", "property": "plasma frequency and Fermi velocity", "method": {"name": "r²SCAN+rVV10", "program": "The DFT code and BoltzTraP2 26.3.1", "known_error": "In our tests on 28 metals, its plasma frequencies missed the measured ones by 13% in the median and were mostly too high, most of all in the magnets Fe and FeSn, at 1.7 and 2.6 times the measured."}, "notes": ["BoltzTraP2 interpolated the bands from 3914 irreducible k-points. The sums over the Fermi surface are at 300 K, without spin–orbit coupling. The plasma frequency is Drude's, unscreened. All electrons are taken to have one mean free path λ, which isn't calculated. Correlations that make electrons heavier are left out."], "caution": "The crystal's structure or ground state is in some doubt; see the notes after the results.", "structure": {"cell": {"a": 14.826, "c": 9.021}, "sites": [["In", "18f", 0.0753, 0.2483, 0.4671], ["In", "18f", 0.0213, 0.2535, 0.1336], ["Sn", "3a", 0, 0, 0], ["Bi", "3b", 0, 0, 0.5], ["Bi", "18f", 0.0311, 0.1945, 0.808]], "relaxed_in": "r²SCAN+rVV10", "starting_structure": "a calculated one from the Alexandria database"}, "values": {"plasma_frequency_eV": 3.47, "rms_fermi_velocity_1e5_m_per_s": 5.6, "resistivity_times_mean_free_path_1e-16_ohm_m2": 24.5, "lowest_plasma_frequency_eV": 3.44, "highest_plasma_frequency_eV": 3.54, "resistivity_times_mean_free_path_along_best_axis_1e-16_ohm_m2": 23.9, "resistivity_times_mean_free_path_along_worst_axis_1e-16_ohm_m2": 24.9}, "ground_state": {"method": "r²SCAN+rVV10", "program": "dft", "energy_above_hull_meV_per_atom": 70, "magnetic_order": "none"}, "notes_on_the_results": {"notes": ["The plasma frequency is 3.44 eV in the ab plane and 3.54 along c, with a root mean square of 3.47. On their own k-mesh, these sums have 0.42 states per eV and atom at the Fermi level.", "The resistivity times λ is 24.9 × 10⁻¹⁶ Ω m² in the ab plane and 23.9 along c, with a harmonic mean of 24.5.", "The remaining notes are on the crystal's structure and ground state.", "The crystal's relaxation moved far from the starting structure."]}, "run_times": {"this_property": ["r²SCAN+rVV10 single point with band energies, 13 runs (20 atoms, 112 k-points): from 19 s (bands at 23 k-points) to 11 min (bands at 1,304 k-points) on 16 vCPUs (Intel Xeon), summing to 42 min.", "BoltzTraP2, band interpolation and Boltzmann transport, 5 runs (20 atoms): from 4 s (9 bands, 69 irreducible k-points) to 12 s (10 bands, 1,342 irreducible k-points) on 4 vCPUs (AMD EPYC), summing to 30 s.", "BoltzTraP2, band interpolation and Boltzmann transport (20 atoms, 10 bands, 3,914 irreducible k-points): 43 s on 32 vCPUs (AMD EPYC).", "Together these used 12 vCPU-hours."]}}